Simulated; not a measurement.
{"formula": "Al6(BO3)5F3", "space_group": "P6_3/m", "property": "dielectric response", "method": {"name": "r²SCAN perturbation theory, at 0 K", "program": "dft", "known_error": "In our tests against measurements, in r²SCAN, electronic permittivities of main-group and closed-shell compounds were typically 4% too high (65 crystals), and static ones under 20 were 4% off (85, mostly measured at room temperature)."}, "notes": ["The indices and the reflectance, at normal incidence, hold well below the gap and above the vibrations, and the polarisability is by Clausius and Mossotti's relation. A single permittivity is a mean over directions, and the single index and the reflectance follow from the mean electronic permittivity. The principal indices are listed lowest first, and the birefringence is their spread.", "Tensors have x along a and y in the plane of a and b, and a Born tensor is that of the atom at its site's listed position, with a row for each direction of the field. An element's sites are numbered in the structure's order.", "The listed frequencies are harmonic, at Γ and transverse, with each degenerate set given once. Stability away from Γ wasn't calculated.", "The remaining notes are on the crystal's structure and ground state.", "The gap in r²SCAN is typically 20 to 30% too narrow, by our tests."], "structure": {"cell": {"a": 8.558, "c": 8.172}, "sites": [["Al", "12i", 0.0152, 0.3525, 0.0753], ["B", "4f", "1/3", "2/3", 0.5543], ["B", "6h", 0.2335, 0.231, 0.25], ["O", "6h", 0.3029, 0.1167, 0.25], ["O", "12i", 0.0884, 0.8035, 0.1017], ["O", "12i", 0.1501, 0.561, 0.5545], ["F", "6h", 0.1128, 0.5001, 0.25]], "relaxed_in": "r²SCAN", "starting_structure": "a measured one from the Crystallography Open Database"}, "values": {"static_permittivity": 6.27, "electronic_permittivity": 2.68, "ionic_permittivity": 3.59, "refractive_index": 1.64, "principal_refractive_indices": [1.633, 1.64, 1.64], "birefringence": 0.007, "reflectance_below_the_gap": 0.058, "electronic_polarisability_Å3_per_formula_unit": 22.2, "static_permittivity_tensor": [[6.41, 0, 0], [0, 6.41, 0], [0, 0, 6.0]], "electronic_permittivity_tensor": [[2.69, 0, 0], [0, 2.69, 0], [0, 0, 2.67]], "born_charges_e": [{"site": "Al", "mean": 3.06, "tensor": [[3.14, -0.07, -0.09], [-0.01, 2.96, -0.32], [0.19, -0.03, 3.08]]}, {"site": "B1", "mean": 2.12, "tensor": [[2.72, 0.01, 0], [-0.01, 2.72, 0], [0, 0, 0.92]]}, {"site": "B2", "mean": 2.2, "tensor": [[2.15, -0.79, 0], [-0.9, 1.63, 0], [0, 0, 2.81]]}, {"site": "O1", "mean": -1.73, "tensor": [[-1.82, 0.64, 0], [0.72, -1.72, 0], [0, 0, -1.63]]}, {"site": "O2", "mean": -1.74, "tensor": [[-1.54, -0.37, 0.49], [-0.41, -1.44, -0.01], [0.4, -0.01, -2.24]]}, {"site": "O3", "mean": -1.72, "tensor": [[-2.21, -0.36, -0.05], [-0.35, -1.88, -0.24], [-0.01, -0.15, -1.07]]}, {"site": "F", "mean": -1.1, "tensor": [[-0.89, 0.04, 0], [0.01, -1.06, 0], [0, 0, -1.33]]}], "infrared_active_frequencies_cm-1": [228, 231, 268, 282, 335, 343, 374, 387, 429, 432, 462, 481, 490, 505, 579, 606, 607, 678, 706, 708, 724, 768, 965, 1007, 1229, 1316, 1354], "permittivity_that_each_adds": [0.03, 0.0, 0.02, 0.13, 0.01, 0.25, 0.06, 0.02, 0.17, 0.13, 0.24, 0.14, 0.17, 1.24, 0.19, 0.01, 0.1, 0.06, 0.01, 0.05, 0.1, 0.03, 0.01, 0.0, 0.15, 0.21, 0.07], "other_optical_frequencies_cm-1": [160, 177, 191, 207, 208, 208, 231, 232, 266, 270, 274, 289, 289, 299, 305, 306, 310, 314, 325, 328, 348, 352, 355, 357, 371, 372, 379, 382, 397, 402, 403, 408, 410, 412, 417, 418, 453, 460, 461, 468, 485, 490, 496, 505, 509, 513, 514, 521, 537, 543, 553, 583, 585, 596, 609, 610, 619, 664, 675, 683, 694, 698, 705, 705, 725, 738, 741, 743, 761, 761, 785, 819, 964, 972, 984, 1021, 1062, 1066, 1237, 1256, 1282, 1292, 1308, 1337, 1351, 1411, 1452], "highest_polar_longitudinal_frequency_cm-1": 1446}, "measured": ["Measured: refractive index 1.64 (jeremejevite, at 589 nm, birefringent, single value).", "Measured: refractive index 1.64 (jeremejevite, at 589 nm, mean index).", "Measured: size of the birefringence 0.008 (jeremejevite, at 589 nm)."], "ground_state": {"method": "r²SCAN", "program": "dft", "energy_above_hull_meV_per_atom": 0, "magnetic_order": "none"}, "notes_on_the_results": {"notes": ["Of the 3.59 that the ions add to the mean permittivity, 1.24 comes from the vibration at 505 cm⁻¹ (kinetic energy 48% Al and 40% O). The lowest vibration that adds 0.1 or more is at 282 cm⁻¹ (41% O, 35% F and 15% Al), and adds 0.13. The polar vibrations' mean frequency, weighted by what each adds and taken over inverse squares, is 486 cm⁻¹. That leaves out those under 282 cm⁻¹, which together add only 0.05.", "The lowest optical vibration's kinetic energy is 49% O, 35% Al and 12% F, and the highest one's 68% B and 31% O.", "The structure's symmetry forbids piezoelectricity."]}, "run_times": {"this_property": ["r²SCAN DFPT Γ-point phonons, permittivity and Born charges with their ground state (58 atoms, 3×3×3 k-mesh, further k-points of its own for the field's response): 2.7 min on 16 vCPUs (AMD EPYC)."]}}